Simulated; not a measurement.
{"formula": "CaMg4S5", "space_group": "C2/m", "property": "Bader charges", "method": {"name": "r²SCAN, with Bader's analysis of the density", "program": "our DFT code", "known_error": "In our tests on over 100 crystals, our DFT code's and VASP's mean charges of an element differed by 0.01 e in the median, and by about 0.3 e at most, in perchlorates, where our DFT code's match a calculation with all the electrons."}, "notes": ["Sites are numbered by element in the order of the structure's list, and are given only where an element's atoms differ by 0.05 e or more.", "A Bader charge is not an oxidation state: in a salt it's usually smaller, and in an alloy it also counts how the atoms share the space.", "Our own script averages the atoms' charges, and gives any maximum of the density on a bond between two like atoms of a non-metal or metalloid to those atoms.", "The remaining notes are on the crystal's structure and ground state.", "The gap in r²SCAN is typically 20 to 30% too narrow, by our tests."], "values": {"mean_charges_e": {"Ca": 1.49, "Mg": 1.71, "S": -1.67}, "charges_of_unlike_sites_e": {"S1": -1.71, "S2": -1.67, "S3": -1.64}, "mean_basin_volumes_Å3": {"Ca": 12.3, "Mg": 5.8, "S": 30.3}}, "structure": {"cell": {"a": 12.441, "b": 3.749, "c": 9.207, "beta": 119.47}, "sites": [["Ca", "2a", 0, 0, 0], ["Mg", "4i", 0.1991, 0, 0.7941], ["Mg", "4i", 0.4014, 0, 0.5979], ["S", "2c", 0, 0, 0.5], ["S", "4i", 0.2058, 0, 0.3109], ["S", "4i", 0.3936, 0, 0.1095]], "relaxed_in": "r²SCAN", "starting_structure": "a calculated one from the Alexandria database"}, "ground_state": {"method": "r²SCAN", "program": "our DFT code", "energy_above_hull_meV_per_atom": 24, "magnetic_order": "none"}, "run_times": {"this_property": ["Our DFT code, r²SCAN single point with Bader charges (10 atoms, 216 k-points): 14 s on 4 vCPUs (AMD EPYC)."]}}